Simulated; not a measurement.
{"material": "TiAl on CdSe(10-10)", "family": "semiconductors under one contact", "design": {"semiconductor": "CdSe", "face": "(10-10)", "contact": "TiAl"}, "name": "TiAl on CdSe(10-10)", "semiconductor": "CdSe", "semiconductor_face": "(10-10)", "contact": "TiAl", "contact_structure": "L1₀", "contact_space_group": "P4/mmm", "spin": "none, so any magnetic order is left out", "terminating_element": null, "segregated_element": null, "method": "Periodic cells of alternating semiconductor and contact, each with two interfaces and its own orientation of the contact, which takes the strain. The learned potential PET-MAD chose each cell's endings and arrangement. Our DFT code then relaxed all but the semiconductor's middle in r²SCAN (PAW, 480 eV). A barrier joins r²SCAN's Fermi level to the bulk's HSE06 band edges through the electrostatic potential in that middle, with spin–orbit coupling in the valence edge. It and the interface energy are means of the cell's two interfaces. The interface energy is against the bulk semiconductor and the strained contact, whose strain energy is the learned potential's, at the chemical potentials given, which are in the middle of any range that is left free, and against the pure element for any added atoms. That with no reservoir has each cell at the potentials that favour it least, of those that the two crystals allow. A relaxation has settled once its forces are under 0.12 eV/Å and the next step promises under 0.03 eV, or once they are under 0.35 eV/Å and two steps have gained under 0.03 eV.", "check_against_measurements": {"summary": "The calculated electron barriers were compared with 84 published values, for cleanly laid metals and a few silicides on 16 semiconductors, and their difference between two semiconductors under one contact was 0.42 eV off (root mean square), or 0.38 eV without two partly finished cases. Diamond, SiC, GaN and ZnO were then set aside, as their barriers had been 0.6 to 1.2 eV off in separate checks of changing the contact, and on the other eleven it was 0.30 eV off, against 0.58 eV for predicting none, with barriers that were 0.16 eV too low on average, and nearly 0.4 eV on ZnS, ZnTe and CdTe. The difference between two contacts on one III–V crystal was worse than predicting none, and so was that between two nitrides or other such compounds on Si or Ge. On Ge, counting a later comparison, six of the seven contacts that were calculated under 0.35 eV measure 0.49 to 0.60. The ordered alloys, InAs, GaSb, AlSb, AlP, BP, BAs, BeTe, CdSe, the polar faces of CdS, compound contacts on any of these but Si and Ge, hole barriers, interface energies and the effect of changing the face are unchecked.", "properties": {"electron barrier": {"bar": "missed, with an error in a change of 0.42 eV, against a bar of 0.40 and 1.50 for predicting no change, once two partly finished cases are counted", "least_change_taken_as_resolved": "0.45 eV"}}, "failed": {"a barrier's change between two contacts on one III–V crystal": "an error in a change of 0.22 eV, against a bar of 0.40 and 0.17 for predicting no change", "a barrier's change between two nitrides or other such compounds on Si or Ge": "an error in a change of 0.36 eV, against a bar of 0.40 and 0.26 for predicting no change"}}, "notes": ["with one cell, the barrier is that of the arrangement found, and another search could give a different one", "every interface is clean and at 0 K; the search lets the outer 3 to 4 Å of each crystal mix, which for a reactive metal can take up most or all of the contact, as that may be only 11 Å thick", "the search is short and can miss the lowest arrangement, and the barriers have no image lowering or band bending", "the k-mesh is shifted to leave out the zone's centre, so states at a band's very edge aren't sampled; a negative barrier means that the Fermi level lies in the band, and its size is rough", "VASP supplied the band edges' small steps from the k-mesh to the true extrema, and the spin–orbit shift"], "caution": "Some of these results are doubtful; see the notes after them.", "electron_barrier_eV": -0.2, "hole_barrier_eV": 1.61, "hse06_band_gap_eV": 1.41, "interface_energy_J_per_m2": 0.18, "interface_energy_with_no_reservoir_J_per_m2": 1.1, "values_are": "means over the cells", "cells_without_a_result": 0, "barrier_standard_error_eV": 0.63, "barrier_standard_error_is": "from the difference between a cell's two interfaces", "chemical_potentials_against_the_elements_eV": {"Cd": -0.76, "Se": -0.76, "Ti": -0.45, "Al": -0.45}, "cells": [{"contact_face": "(001)", "contact_strains_percent": [4.6, -6.8], "area_angstrom2": 92.4, "formula": "Al36Cd37Se42Ti51", "electron_barrier_eV": -0.2, "hole_barrier_eV": 1.61, "interface_energy_J_per_m2": 0.18, "rough_electron_barriers_at_the_semiconductors_upper_and_lower_faces_from_the_field_in_its_middle_eV": [0.43, -0.82], "depth_of_the_deepest_atom_whose_bonding_differs_from_the_bulks_angstrom": 3.8, "k_mesh": [4, 2, 1], "largest_force_eV_per_angstrom": 0.113, "relaxation_settled": true, "thickest_mixed_layer_angstrom": 0.8, "contact_atoms": 87, "contact_atoms_over_3.6_angstrom_from_the_semiconductors": 60, "structure_from_the_learned_potential": {"lattice_angstrom": [[4.346, 7.089, 0.0], [-8.692, 7.089, 0.0], [2.802, 0.299, 38.572]], "species": ["Al", "Al", "Al", "Al", "Al", "Al", "Al", "Al", "Al", "Al", "Al", "Al", "Ti", "Ti", "Ti", "Ti", "Ti", "Ti", "Ti", "Ti", "Ti", "Ti", "Ti", "Ti", "Se", "Se", "Se", "Se", "Se", "Cd", "Cd", "Se", "Ti", "Cd", "Cd", "Se", "Cd", "Cd", "Se", "Se", "Cd", "Se", "Cd", "Se", "Cd", "Se", "Cd", "Se", "Cd", "Se", "Cd", "Se", "Cd", "Se", "Cd", "Se", "Cd", "Se", "Cd", "Se", "Cd", "Se", "Cd", "Se", "Cd", "Se", "Cd", "Se", "Cd", "Se", "Cd", "Se", "Cd", "Se", "Cd", "Se", "Cd", "Se", "Cd", "Se", "Cd", "Se", "Cd", "Se", "Cd", "Se", "Cd", "Se", "Se", "Se", "Cd", "Cd", "Se", "Cd", "Cd", "Cd", "Cd", "Cd", "Ti", "Ti", "Se", "Se", "Se", "Se", "Se", "Se", "Ti", "Ti", "Ti", "Ti", "Ti", "Ti", "Ti", "Ti", "Ti", "Ti", "Ti", "Ti", "Al", "Al", "Al", "Al", "Al", "Al", "Al", "Al", "Al", "Al", "Al", "Al", "Ti", "Ti", "Ti", "Ti", "Ti", "Ti", "Ti", "Ti", "Ti", "Ti", "Ti", "Ti", "Al", "Al", "Al", "Al", "Al", "Al", "Al", "Al", "Al", "Al", "Al", "Al", "Ti", "Ti", "Ti", "Ti", "Ti", "Ti", "Ti", "Ti", "Ti", "Ti", "Ti", "Ti"], "cartesian_positions_angstrom": [[-5.066, 5.111, -14.889], [-6.171, 8.606, -14.884], [-0.018, 2.667, -14.837], [-2.504, 3.887, -14.824], [-7.633, 6.205, -14.835], [2.864, 7.404, -14.817], [-4.694, 10.92, -14.82], [0.366, 8.592, -14.81], [-2.171, 9.806, -14.814], [-1.078, 6.294, -14.797], [1.417, 5.077, -14.797], [-3.604, 7.51, -14.805], [-0.136, 10.499, -12.891], [-5.644, 6.891, -12.901], [-6.714, 10.29, -12.857], [-3.037, 5.712, -12.84], [-0.535, 4.396, -12.808], [-8.193, 7.949, -12.822], [-5.286, 12.655, -12.811], [-2.656, 11.578, -12.751], [-1.991, 2.082, -12.752], [-1.644, 8.132, -12.631], [0.877, 6.875, -12.605], [-4.175, 9.222, -12.618], [-4.908, 5.292, -11.143], [-1.182, 6.127, -11.049], [-6.441, 8.444, -11.04], [3.084, 7.284, -10.996], [0.363, 8.988, -10.937], [1.259, 4.473, -10.517], [-4.48, 11.257, -10.433], [-3.198, 8.46, -10.361], [-1.682, 10.316, -10.361], [-1.542, 3.357, -10.284], [-6.467, 7.28, -8.454], [-2.246, 11.592, -8.177], [2.268, 7.175, -8.193], [-2.157, 6.905, -8.194], [-2.198, 4.28, -7.942], [2.272, 4.488, -8.081], [-0.118, 10.553, -6.829], [0.002, 7.906, -7.003], [-4.242, 10.481, -6.787], [-4.343, 7.866, -6.946], [0.08, 3.506, -6.822], [0.115, 0.873, -6.976], [0.0, 7.088, -4.391], [0.0, 4.424, -4.391], [-4.346, 7.088, -4.391], [-4.346, 4.424, -4.391], [-4.346, 14.177, -4.391], [-4.346, 11.513, -4.391], [-2.173, 3.544, -3.136], [2.173, 7.968, -3.136], [-2.173, 10.633, -3.136], [-2.173, 7.968, -3.136], [-6.519, 10.633, -3.136], [-6.519, 7.968, -3.136], [2.173, 7.088, -0.627], [2.173, 4.424, -0.627], [-2.173, 7.088, -0.627], [-2.173, 4.424, -0.627], [-6.519, 7.088, -0.627], [-2.173, 11.513, -0.627], [0.0, 3.544, 0.627], [0.0, 0.879, 0.627], [0.0, 10.633, 0.627], [0.0, 7.968, 0.627], [-4.346, 10.633, 0.627], [-4.346, 7.968, 0.627], [-4.346, 14.177, 3.136], [-4.346, 11.513, 3.136], [0.0, 7.088, 3.136], [0.0, 4.424, 3.136], [-4.346, 7.088, 3.136], [-4.346, 4.424, 3.136], [-6.519, 10.633, 4.391], [-6.519, 7.968, 4.391], [-2.173, 3.544, 4.391], [2.173, 7.968, 4.391], [-2.173, 10.633, 4.391], [-2.173, 7.968, 4.391], [-6.446, 7.156, 6.908], [-2.162, 11.556, 6.812], [2.161, 7.046, 6.924], [2.265, 4.398, 6.934], [-2.167, 7.066, 6.863], [-2.197, 4.371, 6.93], [-4.275, 8.171, 8.07], [0.001, 0.853, 8.177], [0.045, 3.597, 8.18], [-0.141, 10.487, 8.237], [-0.055, 7.857, 8.406], [-4.192, 11.138, 8.492], [-4.232, 5.88, 9.263], [-0.065, 1.2, 10.817], [0.235, 4.059, 10.863], [-4.195, 12.388, 10.986], [-0.546, 7.896, 11.0], [-1.526, 11.22, 11.082], [-2.767, 9.05, 11.403], [-1.89, 5.743, 11.467], [1.692, 6.592, 11.635], [0.687, 10.025, 11.659], [-5.956, 10.018, 11.712], [-5.251, 6.522, 11.722], [-1.673, 3.675, 13.269], [-3.861, 10.574, 13.338], [-2.821, 7.238, 13.335], [-4.253, 4.809, 13.4], [0.752, 2.398, 13.409], [3.67, 7.116, 13.412], [2.244, 4.755, 13.436], [-0.231, 6.048, 13.44], [-6.916, 5.85, 13.452], [-5.449, 8.276, 13.472], [-1.262, 9.528, 13.476], [1.218, 8.342, 13.5], [-2.26, 5.401, 15.427], [-1.181, 1.862, 15.438], [0.248, 4.197, 15.44], [-7.392, 7.7, 15.453], [-4.46, 12.397, 15.456], [-3.366, 8.903, 15.464], [-1.915, 11.254, 15.489], [-4.813, 6.534, 15.487], [-0.824, 7.753, 15.489], [-5.916, 10.073, 15.485], [-3.689, 3.057, 15.496], [1.732, 6.54, 15.493], [-3.912, 10.662, 17.555], [-6.814, 5.939, 17.529], [3.704, 7.132, 17.526], [1.19, 8.339, 17.52], [-1.364, 9.506, 17.546], [-5.365, 8.306, 17.529], [0.788, 2.411, 17.528], [-1.722, 3.618, 17.545], [-4.252, 4.79, 17.546], [2.255, 4.766, 17.53], [-0.276, 5.968, 17.523], [-2.813, 7.145, 17.547], [-3.367, 8.905, 19.608], [-1.918, 11.277, 19.603], [-4.454, 12.446, 19.607], [1.715, 6.55, 19.6], [-0.811, 7.728, 19.6], [-4.817, 6.544, 19.605], [-7.352, 7.717, 19.601], [-1.182, 1.829, 19.602], [0.636, 10.1, 19.6], [-5.907, 10.086, 19.608], [0.265, 4.196, 19.608], [-2.263, 5.376, 19.613], [-3.906, 10.67, 21.678], [-6.815, 5.942, 21.69], [3.696, 7.138, 21.668], [1.18, 8.335, 21.664], [-1.353, 9.506, 21.638], [-5.37, 8.303, 21.664], [0.805, 2.404, 21.674], [-1.714, 3.604, 21.691], [-4.267, 4.772, 21.662], [2.256, 4.778, 21.693], [-0.259, 5.981, 21.693], [-2.812, 7.147, 21.669]]}, "structure_relaxed_in_r2scan": {"lattice_angstrom": [[4.346, 7.089, 0.0], [-8.692, 7.089, 0.0], [2.79, 0.297, 38.587]], "species": ["Al", "Al", "Al", "Al", "Al", "Al", "Al", "Al", "Al", "Al", "Al", "Al", "Ti", "Ti", "Ti", "Ti", "Ti", "Ti", "Ti", "Ti", "Ti", "Ti", "Ti", "Ti", "Se", "Se", "Se", "Se", "Se", "Cd", "Cd", "Se", "Ti", "Cd", "Cd", "Se", "Cd", "Cd", "Se", "Se", "Cd", "Se", "Cd", "Se", "Cd", "Se", "Cd", "Se", "Cd", "Se", "Cd", "Se", "Cd", "Se", "Cd", "Se", "Cd", "Se", "Cd", "Se", "Cd", "Se", "Cd", "Se", "Cd", "Se", "Cd", "Se", "Cd", "Se", "Cd", "Se", "Cd", "Se", "Cd", "Se", "Cd", "Se", "Cd", "Se", "Cd", "Se", "Cd", "Se", "Cd", "Se", "Cd", "Se", "Se", "Se", "Cd", "Cd", "Se", "Cd", "Cd", "Cd", "Cd", "Cd", "Ti", "Ti", "Se", "Se", "Se", "Se", "Se", "Se", "Ti", "Ti", "Ti", "Ti", "Ti", "Ti", "Ti", "Ti", "Ti", "Ti", "Ti", "Ti", "Al", "Al", "Al", "Al", "Al", "Al", "Al", "Al", "Al", "Al", "Al", "Al", "Ti", "Ti", "Ti", "Ti", "Ti", "Ti", "Ti", "Ti", "Ti", "Ti", "Ti", "Ti", "Al", "Al", "Al", "Al", "Al", "Al", "Al", "Al", "Al", "Al", "Al", "Al", "Ti", "Ti", "Ti", "Ti", "Ti", "Ti", "Ti", "Ti", "Ti", "Ti", "Ti", "Ti"], "cartesian_positions_angstrom": [[-5.053, 5.118, -14.882], [-6.173, 8.595, -14.88], [-0.008, 2.646, -14.841], [-2.5, 3.889, -14.833], [-7.629, 6.222, -14.826], [2.869, 7.413, -14.827], [-4.686, 10.914, -14.824], [0.372, 8.605, -14.828], [-2.154, 9.8, -14.816], [-1.08, 6.312, -14.811], [1.419, 5.074, -14.809], [-3.6, 7.509, -14.802], [-0.118, 10.511, -12.895], [-5.64, 6.881, -12.91], [-6.69, 10.279, -12.872], [-2.998, 5.724, -12.848], [-0.521, 4.398, -12.854], [-8.218, 7.954, -12.772], [-5.318, 12.669, -12.851], [-2.657, 11.566, -12.772], [-2.016, 2.076, -12.773], [-1.632, 8.18, -12.617], [0.848, 6.868, -12.672], [-4.167, 9.205, -12.625], [-4.858, 5.3, -11.111], [-1.125, 6.148, -11.056], [-6.444, 8.416, -11.001], [3.048, 7.258, -10.957], [0.326, 8.983, -10.906], [1.284, 4.441, -10.55], [-4.458, 11.314, -10.515], [-3.185, 8.452, -10.322], [-1.709, 10.335, -10.34], [-1.612, 3.427, -10.363], [-6.423, 7.264, -8.455], [-2.235, 11.596, -8.147], [2.28, 7.16, -8.182], [-2.144, 6.933, -8.235], [-2.191, 4.294, -7.956], [2.252, 4.472, -8.07], [-0.108, 10.55, -6.848], [0.014, 7.894, -6.984], [-4.258, 10.504, -6.807], [-4.323, 7.882, -6.918], [0.068, 3.503, -6.828], [0.131, 0.866, -6.965], [0.0, 7.088, -4.391], [0.0, 4.424, -4.391], [-4.346, 7.088, -4.391], [-4.346, 4.424, -4.391], [-4.346, 14.177, -4.391], [-4.346, 11.513, -4.391], [-2.173, 3.544, -3.136], [2.173, 7.968, -3.136], [-2.173, 10.633, -3.136], [-2.173, 7.968, -3.136], [-6.519, 10.633, -3.136], [-6.519, 7.968, -3.136], [2.173, 7.088, -0.627], [2.173, 4.424, -0.627], [-2.173, 7.088, -0.627], [-2.173, 4.424, -0.627], [-6.519, 7.088, -0.627], [-2.173, 11.513, -0.627], [0.0, 3.544, 0.627], [0.0, 0.879, 0.627], [0.0, 10.633, 0.627], [0.0, 7.968, 0.627], [-4.346, 10.633, 0.627], [-4.346, 7.968, 0.627], [-4.346, 14.177, 3.136], [-4.346, 11.513, 3.136], [0.0, 7.088, 3.136], [0.0, 4.424, 3.136], [-4.346, 7.088, 3.136], [-4.346, 4.424, 3.136], [-6.519, 10.633, 4.391], [-6.519, 7.968, 4.391], [-2.173, 3.544, 4.391], [2.173, 7.968, 4.391], [-2.173, 10.633, 4.391], [-2.173, 7.968, 4.391], [-6.46, 7.157, 6.911], [-2.138, 11.558, 6.788], [2.19, 7.019, 6.93], [2.292, 4.385, 6.918], [-2.193, 7.057, 6.87], [-2.173, 4.371, 6.916], [-4.285, 8.193, 8.047], [0.006, 0.87, 8.151], [0.081, 3.619, 8.242], [-0.092, 10.483, 8.2], [-0.039, 7.844, 8.369], [-4.155, 11.159, 8.52], [-4.267, 5.89, 9.231], [0.035, 1.164, 10.841], [0.227, 4.051, 10.928], [-4.194, 12.372, 11.027], [-0.516, 7.897, 10.94], [-1.552, 11.191, 10.996], [-2.758, 9.067, 11.427], [-1.871, 5.77, 11.42], [1.668, 6.605, 11.609], [0.656, 10.065, 11.646], [-5.936, 10.019, 11.692], [-5.219, 6.463, 11.734], [-1.702, 3.73, 13.31], [-3.851, 10.534, 13.366], [-2.83, 7.208, 13.329], [-4.293, 4.792, 13.474], [0.735, 2.416, 13.448], [3.638, 7.116, 13.423], [2.238, 4.748, 13.45], [-0.231, 6.061, 13.445], [-6.94, 5.825, 13.446], [-5.455, 8.268, 13.472], [-1.251, 9.516, 13.514], [1.213, 8.37, 13.503], [-2.271, 5.414, 15.44], [-1.193, 1.869, 15.441], [0.248, 4.211, 15.449], [-7.395, 7.692, 15.439], [-4.477, 12.396, 15.453], [-3.369, 8.877, 15.471], [-1.927, 11.247, 15.495], [-4.824, 6.546, 15.496], [-0.818, 7.751, 15.493], [-5.918, 10.06, 15.485], [-3.685, 3.048, 15.517], [1.721, 6.548, 15.497], [-3.918, 10.66, 17.542], [-6.831, 5.935, 17.514], [3.7, 7.13, 17.522], [1.188, 8.34, 17.539], [-1.371, 9.499, 17.544], [-5.373, 8.299, 17.529], [0.773, 2.408, 17.508], [-1.729, 3.627, 17.541], [-4.268, 4.792, 17.544], [2.252, 4.762, 17.519], [-0.277, 5.97, 17.51], [-2.812, 7.141, 17.554], [-3.37, 8.909, 19.619], [-1.929, 11.283, 19.612], [-4.458, 12.443, 19.614], [1.713, 6.542, 19.613], [-0.817, 7.719, 19.613], [-4.823, 6.542, 19.614], [-7.357, 7.714, 19.612], [-1.182, 1.826, 19.616], [0.625, 10.108, 19.61], [-5.915, 10.087, 19.613], [0.26, 4.198, 19.618], [-2.268, 5.374, 19.624], [-3.913, 10.666, 21.718], [-6.818, 5.939, 21.735], [3.685, 7.135, 21.701], [1.168, 8.339, 21.665], [-1.361, 9.5, 21.654], [-5.379, 8.299, 21.673], [0.803, 2.406, 21.696], [-1.718, 3.607, 21.712], [-4.279, 4.766, 21.686], [2.251, 4.772, 21.73], [-0.264, 5.987, 21.729], [-2.824, 7.145, 21.702]]}}], "notes_on_the_results": {"notes": ["in cell 1 the two interfaces together are rich in the semiconductor's anions, as the search could choose among a face's endings and add atoms; a real contact with fewer to draw on could have another barrier", "at electron barriers under 0.16 eV the Fermi level is inside r²SCAN's own conduction band, whose electrons may hold the barrier up", "the search could add or remove atoms at the chemical potentials given, as if from a reservoir, and the interface energy includes what that gained; had the two crystals been their only source, with pure elements left over, the same cells would give 1.10 J/m², or less if those elements reacted in turn", "the calculated gap is 0.2 to 0.4 eV narrower than the measured one"]}, "run_times": ["structure search with the learned potential PET-MAD, 2 runs (161 to 166 atoms): 1,047 to 1,182 s each on 16 vCPUs (AMD EPYC).", "r²SCAN relaxation in our DFT code (166 atoms): 329 s on 16 vCPUs (Intel Xeon).", "r²SCAN single point in our DFT code (166 atoms): 1,211 s on 16 vCPUs (Intel Xeon)."]}